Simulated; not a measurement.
{"formula": "YCu2ScTe4", "space_group": "P2/m", "property": "Seebeck coefficient against doping and temperature", "of": {"carriers": "holes"}, "method": {"name": "Boltzmann equation at a constant relaxation time, on r²SCAN's bands with spin–orbit coupling and without rVV10", "program": "The DFT code and BoltzTraP2 26.3.1", "known_error": "In our tests on six undoped semimetals at 300 K, it had the wrong sign in four, and missed the measured coefficients by 9 to 177 μV/K. In later tests with the DFT code on ScAs and WSi₂, whose bands overlap by over 1 eV, it had the right signs, and missed their small coefficients by up to 7 μV/K. In our tests on 18 doped crystals with gaps under 1 eV in r²SCAN, it missed 76 measured coefficients by 24 μV/K in the median, and nine in ten by under 100."}, "notes": ["BoltzTraP2 interpolated the bands from 348 k-points that symmetry leaves distinct, and misses further points near the edges by about 1 meV.", "The undoped values hang on the gap, and the coefficient above all on the assumption that electrons and holes have the same relaxation time.", "Each mass is that of one parabolic band with as many holes and the same conductivity or Seebeck coefficient. Those are of the holes alone, and count the undoped crystal's own among them.", "The values without an axis are for grains of all orientations side by side. In so low a symmetry the axes are the conductivity's principal ones, which are found anew at each doping and temperature.", "While one sign of carrier conducts, the coefficient depends on how the relaxation time changes with energy, and not on its length. The second set of values has scattering in proportion to the density of states, which in doped crystals missed measurements by more, nearly always falling short, and sometimes had the wrong sign.", "Doping only moves the Fermi level in the static crystal's bands, which is crude at 10²¹ per cm³. Phonon drag and polarons are left out, and whether the crystal can be so doped or so heated isn't calculated.", "The remaining notes are on the crystal's structure and ground state.", "r²SCAN+rVV10 puts Cu's and Ag's filled d levels too high, so such a compound's gap is typically 0.6 to 1.1 eV too narrow, and can close.", "With spin–orbit coupling a gap in r²SCAN+rVV10 is usually too narrow, so it needn't be nearer the real one than the gap without."], "caution": "Some of these results are doubtful; see the notes after them.", "structure": {"cell": {"a": 6.823, "b": 4.247, "c": 7.403, "beta": 92.5}, "sites": [["Y", "1a", 0, 0, 0], ["Cu", "2m", 0.3754, 0, 0.3522], ["Sc", "1f", 0, 0.5, 0.5], ["Te", "2m", 0.245, 0, 0.6725], ["Te", "2n", 0.2621, 0.5, 0.1811]], "relaxed_in": "r²SCAN+rVV10", "starting_structure": "a calculated one, made by putting other elements into a structure from the Materials Project or the Crystallography Open Database and relaxing it with the learned potential PET-OMat"}, "values": {"net_doping_per_cm3": [1e+18, 1e+19, 1e+20, 1e+21], "seebeck_coefficient_microvolt_per_K": {"300 K": [262, 184, 76, null], "600 K": [67, 196, 136, null], "900 K": [55, 107, 172, 64]}, "seebeck_coefficient_with_scattering_by_density_of_states_microvolt_per_K": {"300 K": [208, 115, 34, null], "600 K": [43, 122, 70, null], "900 K": [44, 69, 94, 9]}, "seebeck_coefficient_by_axis_microvolt_per_K": {"best conducting": {"300 K": [278, 175, 63, null], "600 K": [72, 192, 118, null], "900 K": [61, 114, 155, 74]}, "second": {"300 K": [286, 196, 86, null], "600 K": [0, 233, 149, null], "900 K": [16, 139, 189, 51]}, "third": {"300 K": [174, 202, 93, null], "600 K": [125, 159, 156, null], "900 K": [84, 61, 186, 66]}}, "conductivity_over_relaxation_time_1e18_per_ohm_m_s": {"300 K": [0.11, 0.85, 7.1, null], "600 K": [0.7, 1.0, 6.8, null], "900 K": [2.0, 2.2, 6.6, 46]}, "conductivity_over_relaxation_time_by_axis_1e18_per_ohm_m_s": {"best conducting": {"300 K": [0.21, 1.6, 11, null], "600 K": [1.1, 1.6, 9.8, null], "900 K": [2.9, 3.1, 9.1, 49]}, "second": {"300 K": [0.077, 0.6, 6.1, null], "600 K": [0.52, 0.78, 6.0, null], "900 K": [1.6, 1.8, 6.0, 49]}, "third": {"300 K": [0.058, 0.39, 4.6, null], "600 K": [0.49, 0.64, 4.6, null], "900 K": [1.6, 1.7, 4.8, 39]}}, "undoped_seebeck_coefficient_microvolt_per_K": {"300 K": 36, "600 K": 42, "900 K": 48}, "undoped_seebeck_coefficient_with_scattering_by_density_of_states_microvolt_per_K": {"300 K": 51, "600 K": 28, "900 K": 41}, "undoped_seebeck_coefficient_by_axis_microvolt_per_K": {"best conducting": {"300 K": 69, "600 K": 45, "900 K": 54}, "second": {"300 K": -92, "600 K": -18, "900 K": 11}, "third": {"300 K": 89, "600 K": 101, "900 K": 77}}, "undoped_conductivity_over_relaxation_time_1e18_per_ohm_m_s": {"300 K": 0.07, "600 K": 0.69, "900 K": 2.0}, "undoped_conductivity_over_relaxation_time_by_axis_1e18_per_ohm_m_s": {"best conducting": {"300 K": 0.12, "600 K": 1.1, "900 K": 2.8}, "second": {"300 K": 0.049, "600 K": 0.52, "900 K": 1.6}, "third": {"300 K": 0.044, "600 K": 0.47, "900 K": 1.6}}, "undoped_carriers_of_each_sign_per_cm3": {"300 K": 4.2e+17, "600 K": 5e+18, "900 K": 1.7e+19}, "fermi_level_below_the_valence_band_top_eV": {"300 K": [-0.04, 0.03, 0.17, null], "600 K": [-0.06, -0.01, 0.15, null], "900 K": [-0.06, -0.03, 0.11, 0.5]}, "conductivity_mass_in_electron_masses": {"300 K": [0.32, 0.33, 0.4, null], "600 K": [0.37, 0.37, 0.41, null], "900 K": [0.41, 0.42, 0.44, 0.62]}, "seebeck_mass_in_electron_masses": {"300 K": [0.36, 0.39, 0.56, null], "600 K": [0.48, 0.49, 0.58, null], "900 K": [0.56, 0.56, 0.6, 0.72]}, "highest_power_factor_over_relaxation_time_1e10_W_per_m_K2_s": {"300 K": 4.1, "600 K": 13, "900 K": 24}, "doping_at_that_power_factor_per_cm3": {"300 K": 1e+20, "600 K": 2e+20, "900 K": 3e+20}, "seebeck_coefficient_at_that_power_factor_microvolt_per_K": {"300 K": 77, "600 K": 112, "900 K": 118}, "with_a_coefficient_of_at_least_100_microvolt_per_K": {"highest_power_factor_over_relaxation_time_1e10_W_per_m_K2_s": {"300 K": 3.8}, "doping_at_that_power_factor_per_cm3": {"300 K": 5e+19}, "seebeck_coefficient_at_that_power_factor_microvolt_per_K": {"300 K": 101}}, "gap_of_these_bands_eV": 0.13}, "ground_state": {"method": "r²SCAN+rVV10", "program": "dft", "energy_above_hull_meV_per_atom": 29, "magnetic_order": "none"}, "notes_on_the_results": {"notes": ["The undoped crystal's own electrons and holes change the coefficient by 10 μV/K or more up to 10¹⁸ per cm³ at 300 K, up to 10¹⁹ at 600 K and up to 10²⁰ at 900 K, and the second set's often at heavier doping and lower temperature too. Those values hang on the gap, and on giving electrons and holes the same relaxation time. r²SCAN usually makes a gap too narrow. HSE06 gives these bands a gap of 0.49 eV.", "The bands have a gap of 0.13 eV, against a gap of 0.33 eV without spin–orbit coupling. A narrow gap or an overlap can change much with the method, and these results with it.", "Within 0.3 eV of their top, the valence bands have maxima at Γ (one valley) and at Γ (one valley, 0.10 eV lower).", "A null Seebeck coefficient at one doping is where the Fermi level would lie over 0.5 eV beyond the gap, which wasn't calculated.", "The highest power factor is sought among the dopings of 10¹⁷ to 10²¹ per cm³ that give the coefficient the carriers' own sign, and leave the Fermi level within 0.5 eV of the gap. At 300 K its coefficient is under 100 μV/K in size, so the carriers' own conduction of heat would leave a poor thermoelectric."]}, "run_times": {"this_property": ["r²SCAN single point, 2 runs (8 atoms): 7 s (48 k-points) and 16 s (180 k-points) on 4 vCPUs (AMD EPYC).", "r²SCAN single point with band energies (8 atoms, 120 k-points, bands at 155 k-points): 9 s on 16 vCPUs (AMD EPYC).", "r²SCAN single point with band energies (8 atoms, 120 k-points, bands at 10 k-points): 13 s on 4 vCPUs (AMD EPYC).", "r²SCAN+SOC single point with band energies, 3 runs (8 atoms, 90 k-points): from 14 s (bands at 56 k-points) to 32 s (bands at 212 k-points) on 16 vCPUs (AMD EPYC), summing to 64 s.", "BoltzTraP2, band interpolation and Boltzmann transport (8 atoms, 7 bands, 348 irreducible k-points): 5 s on 4 vCPUs (Intel Xeon).", "BoltzTraP2, band interpolation and search for valleys (8 atoms, 7 bands, 348 irreducible k-points): 3 s on 4 vCPUs (Intel Xeon).", "Together these used 22 vCPU-minutes."]}}